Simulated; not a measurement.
{"formula": "Mg3SeS2", "space_group": "Cc", "property": "Seebeck coefficient against doping and temperature", "of": {"carriers": "holes"}, "method": {"name": "Boltzmann equation at a constant relaxation time, on r²SCAN's bands with spin–orbit coupling", "program": "The DFT code and BoltzTraP2 26.3.1", "known_error": "In our only tests with gaps over 1 eV in r²SCAN, on three oxides and TiCoSb, whose gaps reach 2.2 eV, it fell short of all 14 measured coefficients, typically by a third."}, "notes": ["BoltzTraP2 interpolated the bands from 188 k-points that symmetry leaves distinct, and misses further points near the edges by about 1 meV.", "Each mass is that of one parabolic band with as many holes and the same conductivity or Seebeck coefficient.", "The values without an axis are for grains of all orientations side by side. In so low a symmetry the axes are the conductivity's principal ones, which are found anew at each doping and temperature.", "While one sign of carrier conducts, the coefficient depends on how the relaxation time changes with energy, and not on its length. The second set of values has scattering in proportion to the density of states, which in doped crystals missed measurements by more, nearly always falling short, and sometimes had the wrong sign.", "Doping only moves the Fermi level in the static crystal's bands, which is crude at 10²¹ per cm³. Phonon drag and polarons are left out, and whether the crystal can be so doped or so heated isn't calculated.", "The remaining notes are on the crystal's structure and ground state.", "The gap in r²SCAN is typically 20 to 30% too narrow, by our tests."], "caution": "Some of these results are doubtful; see the notes after them.", "structure": {"cell": {"a": 7.048, "b": 12.214, "c": 7.043, "beta": 109.4}, "sites": [["Mg", "4a", 0, 0.0828, 0], ["Mg", "4a", 0.0153, 0.2435, 0.5009], ["Mg", "4a", 0.0179, 0.4105, 0.013], ["Se", "4a", 0.3858, 0.0851, 0.1286], ["S", "4a", 0.3856, 0.2524, 0.6301], ["S", "4a", 0.3863, 0.4172, 0.1297]], "relaxed_in": "r²SCAN", "starting_structure": "a calculated one from the Alexandria database"}, "values": {"net_doping_per_cm3": [1e+18, 1e+19, 1e+20, 1e+21], "seebeck_coefficient_microvolt_per_K": {"300 K": [652, 454, 264, 102], "600 K": [745, 547, 350, 163], "900 K": [790, 592, 394, 201]}, "seebeck_coefficient_with_scattering_by_density_of_states_microvolt_per_K": {"300 K": [544, 348, 170, 55], "600 K": [674, 476, 282, 116], "900 K": [736, 538, 341, 157]}, "seebeck_coefficient_by_axis_microvolt_per_K": {"best conducting": {"300 K": [640, 443, 252, 92], "600 K": [730, 532, 335, 148], "900 K": [771, 573, 375, 180]}, "second": {"300 K": [676, 479, 286, 114], "600 K": [762, 564, 366, 174], "900 K": [806, 608, 410, 215]}, "third": {"300 K": [680, 483, 295, 129], "600 K": [786, 588, 391, 202], "900 K": [834, 636, 438, 243]}}, "conductivity_over_relaxation_time_1e18_per_ohm_m_s": {"300 K": [0.014, 0.14, 1.4, 11], "600 K": [0.01, 0.1, 1.0, 8.9], "900 K": [0.0082, 0.082, 0.82, 7.5]}, "conductivity_over_relaxation_time_by_axis_1e18_per_ohm_m_s": {"best conducting": {"300 K": [0.03, 0.3, 2.8, 20], "600 K": [0.019, 0.19, 1.9, 16], "900 K": [0.014, 0.14, 1.4, 12]}, "second": {"300 K": [0.0086, 0.086, 0.85, 7.8], "600 K": [0.0074, 0.074, 0.73, 6.8], "900 K": [0.0064, 0.064, 0.63, 5.9]}, "third": {"300 K": [0.0043, 0.043, 0.42, 4.3], "600 K": [0.0042, 0.042, 0.42, 4.1], "900 K": [0.0041, 0.041, 0.41, 4.0]}}, "fermi_level_below_the_valence_band_top_eV": {"300 K": [-0.12, -0.06, 0.0, 0.09], "600 K": [-0.32, -0.2, -0.08, 0.06], "900 K": [-0.54, -0.36, -0.18, 0.01]}, "conductivity_mass_in_electron_masses": {"300 K": [2.0, 2.0, 2.1, 2.6], "600 K": [2.7, 2.7, 2.8, 3.2], "900 K": [3.4, 3.4, 3.5, 3.8]}, "seebeck_mass_in_electron_masses": {"300 K": [3.4, 3.4, 3.5, 3.7], "600 K": [3.5, 3.5, 3.5, 3.5], "900 K": [3.3, 3.3, 3.3, 3.2]}, "highest_power_factor_over_relaxation_time_1e10_W_per_m_K2_s": {"300 K": 13, "600 K": 24, "900 K": 30}, "doping_at_that_power_factor_per_cm3": {"300 K": 4e+20, "600 K": 9e+20, "900 K": 1e+21}, "seebeck_coefficient_at_that_power_factor_microvolt_per_K": {"300 K": 153, "600 K": 172, "900 K": 201}, "gap_of_these_bands_eV": 3.69}, "ground_state": {"method": "r²SCAN", "program": "dft", "energy_above_hull_meV_per_atom": 27, "magnetic_order": "none"}, "notes_on_the_results": {"notes": ["The bands have a gap of 3.69 eV, against a gap of 3.74 eV without spin–orbit coupling.", "Within 0.3 eV of their top, the valence bands have maxima at Γ (one valley), at Γ (one valley, 0.07 eV lower), at a point near k = (0.37, 1, −0.33) (2 valleys, 0.24 eV lower) and at Γ (one valley, 0.26 eV lower). Here k is in the reciprocal axes of the conventional cell. Valleys with a barrier of under 15 meV between them count as one.", "The highest power factor is sought among the dopings of 10¹⁷ to 10²¹ per cm³ that give the coefficient the carriers' own sign, and leave the Fermi level within 0.5 eV of the gap. At 900 K it is still rising at one of those limits."]}, "run_times": {"this_property": ["r²SCAN+SOC single point with band energies (12 atoms, 36 k-points, bands at 46 k-points): 1.8 min on 4 vCPUs (Intel Xeon Platinum 8259CL).", "r²SCAN+SOC single point with band energies (12 atoms, 36 k-points, bands at 122 k-points): 5 s on one H100 GPU.", "r²SCAN+SOC single point with band energies (12 atoms, 36 k-points, bands at 48 k-points): 51 s on 16 vCPUs (Intel Xeon).", "BoltzTraP2, band interpolation and Boltzmann transport (12 atoms, 24 bands, 188 irreducible k-points): 8 s on 4 vCPUs (AMD EPYC).", "BoltzTraP2, band interpolation and search for valleys (12 atoms, 24 bands, 188 irreducible k-points): 3 s on 4 vCPUs (Intel Xeon).", "Together these used 22 vCPU-minutes and 5 s of an H100."]}}